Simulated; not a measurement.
{"formula": "KSb2", "space_group": "C2/m", "property": "Raman spectrum", "method": {"name": "harmonic modes at Γ, from force constants by displacements in r²SCAN+rVV10, and Born charges and Raman tensors by perturbation theory in r²SCAN, with Placzek's formula for a powder's areas at 532 nm and 300 K, off resonance", "program": "The DFT code, with our own scripts for the modes, their symmetries and their areas", "known_error": "In our tests on 40 insulators, half of 110 measured Raman lines were met within 1.4%, and nine in ten within 7%; the line of largest area was the one that is measured strongest in 8 of 10 crystals (whose spectra we took from memory), and no efficiency was set against a measured one."}, "notes": ["Strongest means of largest area. Widths aren't calculated, and a narrow line may stand taller.", "Only a few kinds of bond are examined in naming a mode's motion, so it may also stretch others.", "The values leave out spin–orbit coupling."], "caution": "Some of these results are doubtful; see the notes after them.", "structure": {"cell": {"a": 14.058, "b": 4.257, "c": 7.056, "beta": 95}, "sites": [["K", "4i", 0.1325, 0, 0.1277], ["Sb", "4i", 0.1864, 0, 0.6307], ["Sb", "4i", 0.4471, 0, 0.3163]], "relaxed_in": "r²SCAN+rVV10", "starting_structure": "a calculated one from the Materials Project"}, "values": {"lines_allowed_by_symmetry": 9, "strongest_line_cm-1": 136, "strongest_line_percent_of_area": 49, "strongest_line_efficiency_1e-9_per_cm_per_sr": 92000, "total_efficiency_1e-9_per_cm_per_sr": 190000, "lines": [{"frequency_cm-1": 48, "symmetry": "Bg", "area_percent_of_strongest": null, "kinetic_energy_and_motion": "Sb 70%, K 30%"}, {"frequency_cm-1": 49, "symmetry": "Ag", "area_percent_of_strongest": null, "kinetic_energy_and_motion": "Sb 91%; stretches Sb–Sb"}, {"frequency_cm-1": 78, "symmetry": "Ag", "area_percent_of_strongest": 4, "kinetic_energy_and_motion": "Sb 61%, K 39%"}, {"frequency_cm-1": 79, "symmetry": "Bg", "area_percent_of_strongest": 23, "kinetic_energy_and_motion": "K 70%, Sb 30%"}, {"frequency_cm-1": 118, "symmetry": "Ag", "area_percent_of_strongest": 24, "kinetic_energy_and_motion": "K 69%, Sb 31%"}, {"frequency_cm-1": 124, "symmetry": "Ag", "area_percent_of_strongest": 1, "kinetic_energy_and_motion": "K 70%, Sb 30%"}, {"frequency_cm-1": 136, "symmetry": "Bg", "area_percent_of_strongest": 100, "kinetic_energy_and_motion": "Sb 100%; stretches Sb–Sb"}, {"frequency_cm-1": 160, "symmetry": "Ag", "area_percent_of_strongest": 29, "kinetic_energy_and_motion": "Sb 93%; stretches Sb–Sb"}, {"frequency_cm-1": 167, "symmetry": "Ag", "area_percent_of_strongest": 24, "kinetic_energy_and_motion": "Sb 94%; stretches Sb–Sb"}], "optical_modes_by_where_symmetry_allows_them": {"Raman": "6Ag + 3Bg", "infrared": "2Au + 4Bu"}, "mean_electronic_permittivity": 13.24}, "ground_state": {"method": "r²SCAN+rVV10", "program": "dft", "energy_above_hull_meV_per_atom": 0, "magnetic_order": "none"}, "notes_on_the_results": {"notes": ["Its lines under 50 cm⁻¹ aren't counted among the strongest, in the shares or in the efficiencies. They lie close to the laser's own line, and their areas go nearly as the inverse square of an unsure frequency. As calculated, and in percent of the strongest line above 50 cm⁻¹, those areas are 149 at 48 and 541 at 49 cm⁻¹.", "In the vibration at 136 cm⁻¹, with the largest move of an atom taken as 0.1 Å, the first-order changes of length include −0.13 to +0.13 Å for Sb–Sb (2.87 to 3.42 Å long, and changing most at 2.88) and −0.06 to +0.06 Å for K–Sb (3.56 to 3.87 Å long, and changing most at 3.87).", "For the three strongest lines above 50 cm⁻¹, the sites with at least 15% of the kinetic energy are: Sb2 (60%) and Sb1 (40%) in the Bg line at 136 cm⁻¹; Sb2 (82%) in the Ag line at 160 cm⁻¹; K (69%) and Sb1 (25%) in the Ag line at 118 cm⁻¹. An element's sites are numbered in the structure's order.", "With a least direct gap of only 0.81 eV in r²SCAN+rVV10, the Raman strengths are rough, and in our test a gap of 1.2 eV gave ZnO the wrong strongest line. They grow fast as a gap narrows, so any error in the gap shows in them, and a laser of 2.33 eV that is near the real gap, or above it, gives other strengths, by resonance.", "A separate calculation of its harmonic spectrum, by frozen waves, found no imaginary mode at its own wavevectors.", "The remaining notes are on the crystal's structure and ground state.", "Only estimates put some other structures of this formula higher, so one may still be lower. They rest partly on a stored DFT result in the DFT code's r²SCAN, shifted by a fit to the scale of the DFT code's r²SCAN+rVV10, and partly on a structure that a learned potential relaxed, and DFT didn't.", "In r²SCAN+rVV10, a gap as narrow as this crystal's is often half the real one, or less."]}, "run_times": {"this_property": ["r²SCAN+rVV10 finite-difference Γ-point phonons with their ground state (6 atoms, 120 k-points): 56 s on 16 vCPUs (Intel Xeon).", "r²SCAN DFPT permittivity and Born charges with their ground state (6 atoms, 120 k-points, 847-point k-mesh for the density and further k-points of its own for the field's response): 1.8 min on 16 vCPUs (AMD EPYC).", "r²SCAN DFPT Raman tensors and χ⁽²⁾ with their ground state (6 atoms, 48 k-points, 600-point k-mesh for the density and further k-points of its own for the field's response): 17 min on 16 vCPUs (Intel Xeon).", "Together these used 5.2 vCPU-hours."]}}